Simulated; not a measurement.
{"formula": "Al2VF9", "space_group": "P-3m1", "property": "dielectric response", "method": {"name": "r²SCAN+U (U = 1 eV on V) finite displacements for the vibrations and the Born charges, by forces and Berry phases, and HSE06 perturbation theory for the electronic permittivity, at 0 K, in its magnetic order and averaged over that order's domains", "program": "dft", "known_error": "In our tests of this method on magnetic insulators in which HSE06 gave a value, most of them with a U, the electronic permittivity was typically 5% from the measured one (12 crystals, whose mean errors reached 10%), and the static one typically 7% (15, many measured at room temperature, whose mean errors reached 21%)."}, "notes": ["Perturbation theory here doesn't take r²SCAN with spin, so the electronic permittivity is HSE06's, on the same structure.", "The indices and the reflectance, at normal incidence, hold well below the gap and above the vibrations, and the polarisability is by Clausius and Mossotti's relation. A single permittivity is a mean over directions, and the single index and the reflectance follow from the mean electronic permittivity. The principal indices are listed lowest first, and the birefringence is their spread.", "Tensors have x along a and y in the plane of a and b, and a Born tensor is that of the atom at its site's listed position, with a row for each direction of the field. An element's sites are numbered in the structure's order.", "The listed frequencies are harmonic, at Γ and transverse, with each degenerate set given once. Stability away from Γ wasn't calculated.", "The remaining notes are on the crystal's structure and ground state.", "In our tests on five chlorides and bromides, the gap in r²SCAN with a U was up to 1.5 eV too narrow. We have tested no fluoride, whose gap may be several eV too narrow.", "r²SCAN+U can choose the wrong magnetic order, or give one to a crystal that really has none."], "caution": "The crystal's structure or ground state is in some doubt; see the notes after the results.", "structure": {"cell": {"a": 5.207, "c": 6.418}, "sites": [["Al", "2d", "1/3", "2/3", 0.3427], ["V", "1a", 0, 0, 0], ["F", "3f", 0.5, 0, 0.5], ["F", "6i", 0.1723, 0.8277, 0.178]], "relaxed_in": "r²SCAN+U (U = 1 eV on V)", "starting_structure": "a calculated one, made by putting other elements into a structure from the Materials Project or the Crystallography Open Database and relaxing it with the learned potential PET-OMat"}, "values": {"static_permittivity": 4.98, "electronic_permittivity": 1.97, "ionic_permittivity": 3.02, "refractive_index": 1.4, "principal_refractive_indices": [1.402, 1.402, 1.404], "birefringence": 0.001, "reflectance_below_the_gap": 0.028, "electronic_polarisability_Å3_per_formula_unit": 8.77, "static_permittivity_tensor": [[4.98, 0, 0], [0, 4.98, 0], [0, 0, 4.98]], "electronic_permittivity_tensor": [[1.97, 0, 0], [0, 1.97, 0], [0, 0, 1.97]], "born_charges_e": [{"site": "Al", "mean": 3.22, "tensor": [[3.2, 0, 0], [0, 3.2, 0], [0, 0, 3.27]]}, {"site": "V", "mean": 3.32, "tensor": [[3.34, 0, 0], [0, 3.34, 0], [0, 0, 3.27]]}, {"site": "F1", "mean": -1.04, "tensor": [[-0.73, 0, 0], [0, -1.3, -0.38], [0, -0.51, -1.08]]}, {"site": "F2", "mean": -1.11, "tensor": [[-1.36, 0.42, -0.63], [0.42, -0.87, 0.37], [-0.55, 0.32, -1.09]]}], "infrared_active_frequencies_cm-1": [87, 214, 285, 296, 321, 325, 401, 440, 511, 619, 623, 723], "permittivity_that_each_adds": [0.0, 0.0, 1.11, 0.61, 0.03, 0.03, 0.25, 0.04, 0.03, 0.32, 0.6, 0.0], "other_optical_frequencies_cm-1": [77, 96, 99, 216, 277, 288, 446, 484, 513, 751], "highest_polar_longitudinal_frequency_cm-1": 786}, "ground_state": {"method": "r²SCAN+U", "program": "dft", "energy_above_hull_meV_per_atom": 22, "magnetic_order": "ferromagnetic", "kind_of_order_is_decided_in_this_method": false}, "notes_on_the_results": {"notes": ["Of the 3.02 that the ions add to the mean permittivity, 1.11 comes from the vibration at 285 cm⁻¹ (kinetic energy 54% F and 40% V), 0.61 from that at 296 cm⁻¹ (56% F and 34% V) and 0.60 from that at 623 cm⁻¹ (77% F and 20% Al). The polar vibrations' mean frequency, weighted by what each adds and taken over inverse squares, is 345 cm⁻¹.", "The lowest optical vibration's kinetic energy is 100% F, and the highest one's 78% F and 22% Al.", "The structure's symmetry forbids piezoelectricity.", "For comparison, the crystal was relaxed again and calculated wholly in PBEsol, with a U of 2.4 eV on V. Its volume there is 0.7% larger. Its gap on the k-mesh is then 1.67 eV. That gives a mean electronic permittivity of 2.12 and a static one of 5.39, with the lowest vibration at 81 cm⁻¹. That relaxation, and any run in PBEsol with phonons or Berry phases, count in this record's times, but not in its values.", "The remaining notes are on the crystal's structure and ground state.", "The magnetic order is undecided, since the lowest states are too close to rank with confidence.", "The gap depends on the order: in r²SCAN+U and on the same k-points, another state, with opposed spins and no net moment, has a gap that is 0.10 eV wider."]}, "run_times": {"this_property": ["r²SCAN+U finite-difference Γ-point phonons with their ground state (12 atoms, 96 k-points, spin-polarised): 87 s on 16 vCPUs (AMD EPYC).", "r²SCAN+U single point with Berry-phase polarisation, 22 runs (12 atoms, 180 k-points, spin-polarised): 6 to 64 s each on 16 vCPUs, summing to 12 min.", "HSE06 single point (12 atoms, 36 k-points, spin-polarised): 93 s on 16 vCPUs (Intel Xeon).", "HSE06 DFPT permittivity and Born charges with their ground state (12 atoms, 36 k-points, further k-points of its own for the field's response, spin-polarised): 10 min on 16 vCPUs (Intel Xeon).", "PBEsol+U single point, 5 runs (12 atoms, spin-polarised): from 6 s (36 k-points, light settings) to 12 s (288 k-points) on 4 vCPUs (AMD EPYC), summing to 47 s.", "PBEsol+U search for the lowest filling of the orbitals, 2 runs (12 atoms, 18 k-points, spin-polarised, light settings): 5 to 15 s each on 4 vCPUs (AMD EPYC).", "PBEsol+U relaxation (12 atoms, 60 k-points, spin-polarised, 7 steps): 37 s on 4 vCPUs (AMD EPYC).", "PBEsol+U single point with band energies (12 atoms, 288 k-points, bands at 78 k-points, spin-polarised): 12 s on 16 vCPUs (AMD EPYC).", "PBEsol+U single point with band energies (12 atoms, 288 k-points, bands at 34 k-points, spin-polarised): 17 s on 4 vCPUs (AMD EPYC).", "PBEsol+U DFPT Γ-point phonons, permittivity and Born charges with their ground state (12 atoms, 5×5×5 k-mesh, further k-points of its own for the field's response, spin-polarised): 1.9 min on 16 vCPUs (Intel Xeon).", "Together these used 7.3 vCPU-hours."]}}